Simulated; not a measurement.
{"property": "how strain changes a hop's barrier", "host": "zinc-blende GaP", "formula": "GaP", "defect": "an interstitial vanadium", "symbol": "V_i", "method": "Plane-wave PAW DFT, in a supercell of 256 sites with one k-point away from Γ, Gaussian smearing of 0.01 eV and no symmetry, at 0 K and without vibrations, dispersion or spin–orbit coupling. The starts are the lowest form and the highest saddle of the lowest path for long-range travel that a search with elastic bands had found in r²SCAN, without strain and with an older build. r²SCAN relaxed the atoms to 0.005 eV/Å without strain, and to 0.01 at each strain of the series. The saddle, to twice those forces, came from a minimum-mode search that tested its curvature and order once but not its ends, and was mostly followed by relaxations across that mode and our own Newton steps along it. HSE06 and PBEsol each moved the atoms again, without strain. Each method has its own lattice and elastic constants, and its cutoff's middle is 450 eV in r²SCAN, 390 eV in HSE06 and 390 eV in PBEsol. Each relaxed cell was searched for lower electronic states, with an open shell's net spin held. A strained one starts from the unstrained structure and magnetic order, so another form may come lower under strain. Dipoles come from the stress less the perfect supercell's, averaged over the defect's own symmetry. Charged formation energies have Kumagai and Oba's correction, with r²SCAN's static permittivity and its slope in the strain. Their dipoles take the band edge's own slope, in place of the program's estimated offset. A barrier is a plain difference of energies.", "known_error": "This kind missed its check against measurements. The main methods missed five measured migration volumes, all small, by 93% of their mean size on average. Only one was in a host with a gap, germanium, where r²SCAN has the right sign but over twice the size. No saddle's anisotropy was checked. A migration volume can depend on the supercell's size, mostly in oxides and Ge. In r²SCAN a larger supercell changed 13 of 77 migration volumes by over 10% and 0.5 Å³, with a median of 19% among those. Ten of them were among the 32 in oxides, and two among the five in Ge.", "definitions": "Strain and stress are positive in tension. The conventional cell's a lies along x and its b in the plane of x and y, and tensors are listed as xx, yy, zz, yz, xz and xy. The elastic dipole is minus the formation energy's slope in the strain, with the atoms' chemical potentials fixed. The relaxation volume is that energy's slope in the pressure, where 1 Å³ is 6.24 meV/GPa. It's the crystal's change of volume at a fixed number of sites. An atom's listed neighbours are only its nearest, and may leave out bonds that are over about a tenth longer. A charged defect's values depend on where its electrons go, and have the Fermi level tied to the valence band's top unless they name the conduction band. Where a strain splits either edge, dipoles and slopes take its mean. The barrier is the saddle's energy over the lowest form's, which needn't lie beside it, and leaves out the defect's formation. The migration dipole is the saddle's less the mean over the lowest form's orientations, and a positive migration volume means that pressure raises the barrier. Under biaxial strain the crystal is a film on the named plane with a free face, and under uniaxial stress a bar along the named direction with free sides, both by linear elasticity. Slopes are for the printed orientation under each equivalent plane or direction. The series takes at each sign the one that lowers the energy most, as if the defect could turn, and does so for the form and the saddle separately, so it gives the easiest copy of this hop, which needn't be enough for long-range travel. The barrier's slopes hold only while a strain splits the lowest form's orientations by less than kT.", "notes": ["This charge needn't be the stable one at a given Fermi level."], "host_crystal": {"space_group": "F-43m", "a_b_c_Å": {"r²SCAN": [5.452, 5.452, 5.452], "HSE06": [5.465, 5.465, 5.465], "PBEsol": [5.438, 5.438, 5.438]}, "volume_per_atom_Å3": {"r²SCAN": 20.26, "HSE06": 20.4, "PBEsol": 20.1}, "bulk_modulus_GPa": {"r²SCAN": 88, "HSE06": 88, "PBEsol": 85}, "elastic_constants_in_r²SCAN_GPa": {"C11": 142, "C12": 61, "C44": 73}, "band_gap_eV": {"r²SCAN": 1.85, "HSE06": 2.27, "PBEsol": 1.46}, "gap_under_pressure_meV_per_GPa": {"r²SCAN": -19.1, "HSE06": -20.1, "PBEsol": -21.1}}, "lowest_form": {"charge": 2, "net_spin_μB": 3, "structure_in_r²SCAN": {"point_group_within_0.04_Å": "-43m", "in_words": "One V lies between the sites, with 4 Ga at 2.58 Å and 6 P at 2.70 Å. The largest moments, in μB, are 2.38 on V.", "nearest_atoms_Å": ["V 0.00 0.00 0.00", "Ga -1.49 1.49 1.49", "Ga 1.49 -1.49 1.49", "Ga -1.49 -1.49 -1.49", "Ga 1.49 1.49 -1.49", "P 0.00 -2.70 0.00", "P 2.70 0.00 0.00", "P -2.70 0.00 0.00", "P 0.00 2.70 0.00", "P 0.00 0.00 2.70", "P 0.00 0.00 -2.70"]}, "Bader_charges_and_volumes_in_r²SCAN": "V +1.13 e and 11.3 Å³; the perfect host's Ga +0.92 e and 14.7 Å³; the perfect host's P -0.92 e and 25.8 Å³", "elastic_dipole_eV": {"r²SCAN": [6.7, 6.7, 6.7, 0.0, 0.0, 0.0], "HSE06": [6.6, 6.6, 6.6, 0.0, 0.0, 0.0], "PBEsol": [5.3, 5.3, 5.3, 0.0, 0.0, 0.0]}, "relaxation_volume_Å3": {"r²SCAN": 12.2, "HSE06": 12.1, "PBEsol": 10.1}, "relaxation_volume_with_the_Fermi_level_at_the_conduction_band_Å3": {"r²SCAN": 6.1, "HSE06": 5.6, "PBEsol": 3.3}}, "saddle": {"charge": 2, "net_spin_μB": 3, "structure_in_r²SCAN": {"point_group_within_0.04_Å": "m", "in_words": "One V lies between the sites, with 3 P at 2.34 to 2.40 Å and 3 Ga at 2.51 to 2.55 Å. The host's other largest moves are Ga by 0.34 Å and Ga by 0.34 Å. The largest moments, in μB, are 2.25 on V, 0.11 on P and 0.11 on P.", "nearest_atoms_Å": ["V 0.00 0.00 0.00", "P -0.57 2.19 -0.57", "P -0.63 -0.56 2.25", "P 2.25 -0.56 -0.63", "Ga 0.86 -2.19 0.86", "Ga 0.97 0.84 -2.21", "Ga -2.21 0.84 0.97"]}, "Bader_charges_and_volumes_in_r²SCAN": "V +1.11 e and 11.9 Å³", "elastic_dipole_eV": {"r²SCAN": [11.5, 11.9, 11.5, -1.0, -2.4, -1.0], "HSE06": [11.4, 12.0, 11.4, -1.1, -2.5, -1.1], "PBEsol": [10.9, 10.9, 10.9, 0.2, 0.2, 0.2]}, "relaxation_volume_Å3": {"r²SCAN": 21.2, "HSE06": 21.2, "PBEsol": 20.5}, "relaxation_volume_with_the_Fermi_level_at_the_conduction_band_Å3": {"r²SCAN": 15.1, "HSE06": 14.8, "PBEsol": 13.7}}, "hop": {"largest_moves_between_its_ends": "V by (1.4, 1.4, 1.4) Å", "barrier_eV": {"r²SCAN": 1.58, "HSE06": 1.62, "PBEsol": 1.49}, "migration_dipole_eV": {"r²SCAN": [4.8, 5.2, 4.8, -1.0, -2.4, -1.0], "HSE06": [4.8, 5.4, 4.8, -1.1, -2.5, -1.1], "PBEsol": [5.5, 5.5, 5.5, 0.2, 0.2, 0.2]}, "migration_volume_Å3": {"r²SCAN": 9.0, "HSE06": 9.1, "PBEsol": 10.5}, "slopes_of_the_barrier": {"meV_per_%_of_biaxial_strain": {"(0 0 1), (1 0 0)": {"r²SCAN": -59, "HSE06": -61, "PBEsol": -61}, "(0 1 0)": {"r²SCAN": -51, "HSE06": -50, "PBEsol": -61}}, "meV_per_%_of_strain_under_uniaxial_stress": {"[1 1 0], [0 1 1]": {"r²SCAN": -19, "HSE06": -18, "PBEsol": -32}, "[1 -1 0], [0 1 -1]": {"r²SCAN": -39, "HSE06": -41, "PBEsol": -28}, "[1 0 -1]": {"r²SCAN": -49, "HSE06": -50, "PBEsol": -28}, "[1 0 1]": {"r²SCAN": -1, "HSE06": 1, "PBEsol": -32}}}, "classical_rates_with_an_assumed_prefactor_of_1e13_per_s": {"at_400_°C": {"log10_of_hops_per_s": {"r²SCAN": 1.2, "HSE06": 0.9, "PBEsol": 1.8}, "factor_at_1_GPa_of_pressure": {"r²SCAN": 0.38, "HSE06": 0.37, "PBEsol": 0.32}, "range_of_the_methods_in_decades": 0.9}}}, "agreement_of_the_methods": "Each of the defect's volumes and slopes has 3 methods. Of the 11 that aren't close to zero, they differ on the sign of 1 (the uniaxial slope for the barrier on [1 0 1]), and their range is a median 18% of the largest size.", "series_in_r²SCAN": {"hydrostatic_pressure": {"volume_change_%": [-1.5, 0.0, 1.5], "pressure_GPa": [1.36, 0.0, -1.27], "lowest_form": {"mean_distance_from_V_to_its_4_nearest_Ga_Å": [2.574, 2.583, 2.593]}, "saddle": {"mean_distance_from_V_to_its_3_nearest_P_Å": [2.369, 2.382, 2.397]}, "barrier_eV": [1.657, 1.581, 1.51]}, "biaxial_strain_on_(0 0 1)_unless_another_is_named": {"strain_%": [-2.0, -1.0, 0.0, 1.0, 2.0], "stress_GPa": [-3.24, -1.57, 0.0, 1.46, 2.83], "volume_change_per_unit_strain": 1.15, "lowest_form": {"mean_distance_from_V_to_its_4_nearest_Ga_Å": [2.569, 2.576, 2.583, 2.591, 2.598]}, "saddle": {"plane": ["(0 1 0)", "(0 1 0)", null, "(0 0 1)", "(0 0 1)"], "mean_distance_from_V_to_its_3_nearest_P_Å": [2.356, 2.366, 2.382, 2.389, 2.39]}, "barrier_eV": [1.669, 1.629, 1.581, 1.516, 1.437]}, "uniaxial_stress_along_[1 1 0]_unless_another_is_named": {"strain_%": [-1.0, 0.0, 1.0], "stress_GPa": [-1.52, 0.0, 1.45], "volume_change_per_unit_strain": 0.56, "lowest_form": {"mean_distance_from_V_to_its_4_nearest_Ga_Å": [2.58, 2.583, 2.587]}, "saddle": {"direction": ["[1 0 1]", null, "[1 0 -1]"], "mean_distance_from_V_to_its_3_nearest_P_Å": [2.381, 2.382, 2.39]}, "barrier_eV": [1.579, 1.581, 1.532]}}, "run_times": ["r²SCAN relaxation and search for lower states of the perfect supercell, in the DFT code (256 atoms): 176 s on 32 vCPUs (AMD EPYC).", "r²SCAN relaxation and search for lower states, in the DFT code (257 atoms): 440 s on 32 vCPUs (AMD EPYC 9755).", "r²SCAN relaxations and searches for lower states under strain of the perfect supercell, in the DFT code, 6 runs (256 atoms): 272 to 649 s each on 32 vCPUs (AMD EPYC).", "r²SCAN relaxations and searches for lower states under strain, in the DFT code (257 atoms): 3,125 s on 32 vCPUs (AMD EPYC 9755).", "r²SCAN saddle search and search for lower states, in the DFT code (257 atoms): 5,594 s on 32 vCPUs (AMD EPYC 9755).", "r²SCAN saddle searches and searches for lower states under strain, in the DFT code (257 atoms): 22,018 s on 32 vCPUs (Intel Xeon 6975P-C).", "HSE06 relaxation and search for lower states of the perfect supercell, in the DFT code (256 atoms): 56 s on one H200.", "HSE06 relaxation and search for lower states, in the DFT code (257 atoms): 65 s on one H100.", "HSE06 saddle search and search for lower states, in the DFT code (257 atoms): 129 s on one H100.", "PBEsol relaxation and search for lower states of the perfect supercell, in the DFT code (256 atoms): 196 s on 16 vCPUs (AMD EPYC).", "PBEsol relaxation and search for lower states, in the DFT code (257 atoms): 546 s on 16 vCPUs (Intel Xeon 6975P-C).", "PBEsol saddle search and search for lower states, in the DFT code (257 atoms): 6,910 s on 16 vCPUs (AMD EPYC 9755)."]}